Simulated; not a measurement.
{"formula": "Ge2SeS", "space_group": "P2_1/m", "property": "point defect", "of": {"defect": "S on Se's site"}, "method": {"name": "HSE06 supercell at one k-point, with the atoms held where r²SCAN+rVV10 left them after a search in PBEsol, and corrected for its size", "program": "VASP 6.6.1, with our DFT code for the band gap and the permittivities, and pydefect 0.10.1 for the correction", "known_error": "This sort of defect wasn't checked systematically, but donors' levels deeper than 0.1 eV were 0.3 eV from measured ones on average, and anion vacancies' 0.5 eV."}, "notes": ["Charges from +2 to −2 were calculated, in a supercell of 48 atoms whose images lie 9.7 Å apart. There, at one mean-value k-point, away from Γ, VASP relaxed 16 defect structures with PBEsol, and then, with r²SCAN+rVV10, the best at each charge that the defect held. A relaxation stops, often at its first step in the second functional, once it is predicted to gain under 4 meV more in the first or 8 meV in the second, and that gain is counted. One that runs out of steps may have up to 50 meV left. The size correction (after Kumagai and Oba) uses a static permittivity of 17 to 22 by axis.", "An electron that might trap itself beside it wasn't sought. Only the nearest neighbours are listed, so longer bonds may be left out.", "The remaining notes are on the crystal's structure and ground state.", "The gap in r²SCAN+rVV10 is typically 20 to 30% too narrow, by our tests."], "values": {"host_band_gap_eV": 1.54, "stable_charges": [0], "transition_levels": []}, "structure": {"cell": {"a": 4.499, "b": 3.708, "c": 10.725, "beta": 90.54}, "sites": [["Ge", "2e", 0.1103, 0.25, 0.3669], ["Ge", "2e", 0.3631, 0.25, 0.8847], ["Se", "2e", 0.5082, 0.25, 0.6536], ["S", "2e", 0.9856, 0.25, 0.1462]], "relaxed_in": "r²SCAN+rVV10", "starting_structure": "an ordered model of a disordered alloy, made by putting other elements into a structure from the Materials Project or the Crystallography Open Database and relaxing it with the learned potential PET-OMat"}, "ground_state": {"method": "r²SCAN+rVV10", "program": "our DFT code", "energy_above_hull_meV_per_atom": 30, "magnetic_order": "none"}, "repeats": [{"of": "the study of a defect in HSE06", "report": ["Our DFT code repeated one HSE06 run for each charge that counts, on the structure that was picked from VASP's runs, with its own PAW files. Counting from the valence-band top, it has no level in the gap. VASP's values are in brackets. The gap, the step from the supercell's k-point to the true valence-band top and the permittivity weren't repeated. Our DFT code's orbitals weren't examined, so VASP's runs decide which states count.", "VASP finds no donor level, and the states that our DFT code repeated give none. VASP finds no acceptor level, and the states that our DFT code repeated give none."], "run_times": {"this_calculation": ["Our DFT code, HSE06 single point, 3 runs (48 atoms, 1 k-point): from 44 s (charged cell) to 49 s on 16 vCPUs (AMD EPYC), summing to 2.3 min.", "pydefect, finite-size charge corrections: 2 s on 4 vCPUs (AMD EPYC).", "Our DFT code, r²SCAN+rVV10 single point with band energies (8 atoms, 120 k-points, bands at 26 k-points): 14 s on 4 vCPUs (AMD EPYC).", "Together these used 38 vCPU-minutes."]}}], "notes_on_the_results": {"notes": ["VASP then ran HSE06 on two of the defect's structures and on the perfect cell, with the atoms held. Those are the states that were stable in r²SCAN or might become so, and the hybrid hasn't tested any other charge. The valence-band top is the perfect cell's highest level, moved by r²SCAN's step from its k-point to the true top, and the gap of 1.5 eV is HSE06's by our DFT code.", "The defect is neutral at every Fermi level, with no level found in the gap. No positive state was found to be stable in the gap. No negative state was found to be stable in the gap (though the crossing (0/−2) lies only 0.15 eV inside the conduction band).", "Counting from the valence-band top, the study from r²SCAN+rVV10's energies, in the same gap, has no level in the gap.", "At a charge of 0, it has 3 Ge at 2.42 Å, where Se had 3 Ge at 2.54 to 2.57 Å."]}, "run_times": {"this_property": ["Our DFT code, r²SCAN single point, 2 runs (8 atoms): 7 s (60 k-points) and 12 s (200 k-points) on 4 vCPUs (AMD EPYC).", "Our DFT code, r²SCAN single point with band energies, 3 runs (8 atoms): from 6 s (60 k-points, bands at 24 k-points) to 16 s (60 k-points, bands at 110 k-points) on 4 vCPUs (AMD EPYC), summing to 33 s.", "Our DFT code, HSE06 single point with band energies (8 atoms, 96 k-points, bands at 4 k-points): 1.8 min on 16 vCPUs (AMD EPYC).", "Our DFT code, r²SCAN DFPT Γ-point phonons, permittivity and Born charges with their ground state (8 atoms, 120 k-points, 360-point k-mesh for the density and further k-points of its own for the field's response): 2.0 min on 16 vCPUs (AMD EPYC).", "pydefect, finite-size charge corrections, 17 runs: 2 to 4 s each on 4 vCPUs, summing to 42 s.", "Its runs, timed or not, include those on the perfect crystal, and the semilocal search for the defect's structures."]}}